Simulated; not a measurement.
{"formula": "SrGa2O4", "space_group": "P2_1", "property": "point defect", "of": {"defect": "interstitial Ga"}, "method": {"name": "r²SCAN supercell at one k-point, searched from several starting structures in PBEsol, corrected for its size, and set against HSE06's band edges", "program": "VASP 6.6.1, with our DFT code for the band edges and the permittivity, and pydefect 0.10.1 for the correction"}, "notes": ["Charges from +3 to +1 were calculated, in a supercell of 56 atoms whose images lie 9.7 Å apart. There, at one mean-value k-point, away from Γ, VASP relaxed nine defect structures with PBEsol, and then, with r²SCAN, the best at each charge that the defect held. A relaxation stops, often at its first step in the second functional, once it is predicted to gain under 4 meV more in the first or 8 meV in the second, and that gain is counted. One that runs out of steps may have up to 50 meV left. The size correction (after Kumagai and Oba) uses a static permittivity of 7.8 to 11.1 by axis.", "The remaining notes are on the crystal's structure and ground state.", "The gap in r²SCAN is typically 20 to 30% too narrow, by our tests."], "caution": "Some of these results are doubtful; see the notes after them.", "structure": {"cell": {"a": 5.316, "b": 8.984, "c": 8.496, "beta": 93.77}, "sites": [["Sr", "2a", 0.1964, 0, 0.0361], ["Sr", "2a", 0.2459, 0.008, 0.49], ["Ga", "2a", 0.1927, 0.6756, 0.3242], ["Ga", "2a", 0.2239, 0.6726, 0.7159], ["Ga", "2a", 0.2694, 0.3449, 0.2024], ["Ga", "2a", 0.2942, 0.333, 0.8094], ["O", "2a", 0.0627, 0.7931, 0.852], ["O", "2a", 0.0894, 0.4841, 0.7298], ["O", "2a", 0.0961, 0.7361, 0.5201], ["O", "2a", 0.1165, 0.1568, 0.7898], ["O", "2a", 0.3419, 0.4925, 0.3469], ["O", "2a", 0.3694, 0.4075, 0.0103], ["O", "2a", 0.3944, 0.8293, 0.2699], ["O", "2a", 0.4293, 0.1685, 0.2643]], "relaxed_in": "r²SCAN", "starting_structure": "a guess, made by putting other elements into another crystal's structure, and relaxing or resizing it with learned potentials"}, "values": {"host_band_gap_eV": 4.81, "stable_charges": [3, 1], "further_charges_may_be_stable": true, "transition_levels": [{"charges": "+3/+1", "above_valence_band_eV": 2.76, "below_conduction_band_eV": 2.04}], "formation_energy_with_fermi_level_at_valence_band_top_eV": {"+3": -7.3, "+2": -4.25, "+1": -1.77}, "formation_energy_with_fermi_level_in_mid_gap_eV": -0.08, "growth_for_these_energies": {"favours_the_defect": "most", "chemical_potentials_from_elements_at_0_K_eV": {"Ga": 0.0}, "in_equilibrium_with": ["elemental Ga"]}, "opposite_growth": {"chemical_potentials_from_elements_at_0_K_eV": {"Ga": -3.72}, "in_equilibrium_with": ["O₂ gas at 1000 K and 1 bar", "solid Sr₃Ga₄O₉ from the Materials Project"], "adds_to_formation_energy_eV": 3.72}, "capture_of_a_carrier": {"charge_before": 1, "captures": "hole", "zero_phonon_line_eV": 2.48, "relaxation_energy_eV": 1.16, "mean_phonon_energy_meV": 52, "huang_rhys_factor": 22.3, "classical_barrier_to_nonradiative_capture_eV": 0.38, "emission_peak_if_radiative_eV": 1.32, "emission_width_at_300_K_eV": 0.66}}, "ground_state": {"method": "r²SCAN", "program": "our DFT code", "energy_above_hull_meV_per_atom": 7, "magnetic_order": "none"}, "notes_on_the_results": {"notes": ["Aligned by the mean electrostatic potential, HSE06's valence-band top lies 0.77 eV below r²SCAN's, and its conduction-band bottom 0.34 eV above r²SCAN's, whose gap is 3.70 eV with the supercell's settings. Unless it is said below, a deep level stays put while those edges move, so its depth changes by that edge's shift.", "The level (+3/+1) takes more than one electron at once (negative U), and there the charge +2 lies 0.28 eV higher.", "At a charge of +3, it has 5 O at 1.89 to 2.14 Å. At a charge of +1, it has 3 O at 2.06 to 2.12 Å.", "At a charge of +1 the defect can capture a hole from the valence-band top, which frees 2.48 eV. The atoms then move, by 3.5 amu^½ Å in mass-weighted distance, and give 1.16 eV to phonons, so the emission peaks at 1.32 eV. Of that relaxation, 0.37 eV is the correction for the cell's size, mostly for the ions' polarisation beyond it. The motion and its forces are only those within the cell. By the forces that set off that motion, the phonons' mean energy is 52 meV, and so the Huang–Rhys factor is 22. That makes the band 0.58 eV wide at half its height in the cold, and 0.66 eV at 300 K. The two states' parabolas cross 0.38 eV up, which is the classical barrier to capture without light. Any error in HSE06's gap passes into these energies. This capture is at the level (+2/+1), 2.48 eV above the valence-band top and 2.32 eV below the conduction-band bottom. That isn't among the levels above, since the state at a charge of +2 misses being stable by 0.28 eV where it comes nearest. In that state, with one unpaired electron and 45% of the atoms' spin on one Ga, it has 3 O at 1.91 to 1.96 Å. Stiff modes rule the phonons' mean energy, so the Huang–Rhys factor is a lower bound. The hole is taken from its band's edge, though by this method it first traps itself in this crystal, by 1.02 eV, which would lower the zero-phonon line by as much. In our tests in GaN, this method's emission peaks were 0.15 to 0.9 eV too low.", "No run was made at a negative charge, since the search stops where PBEsol shows no level of the defect's own for more electrons, so such a state isn't ruled out. No search was made for a distortion that traps its electron on the host's atoms, and one so light is taken to stay free.", "No charge more negative than +1 was calculated. The defect may rearrange again to take more carriers, so which of those are stable isn't known.", "These numbers aren't settled, and are only for information. With the Fermi level at the valence-band top, the formation energy came out at 2.98 eV at a charge of 0. Counted from the valence-band top, the runs put the level (+1/0) at 4.75 eV.", "O₂ is taken as no richer than at 1000 K and 1 bar, and all else is at 0 K. With the Fermi level less than 2.43 eV above the valence-band top its energy is below zero, so it would form until it had pushed the Fermi level back.", "The size correction reaches 2.5 eV, so the energy at a charge of +3 is less sure. Each charge's spin was chosen at a k-point that splits degenerate levels, and in PBEsol unless another came close there, so a higher one may be the true one. Only its likeliest places were calculated, so a lower one may have been missed. Only the nearest neighbours are listed, so longer bonds may be left out. HSE06 often makes so wide a gap too narrow, by a few tenths of an eV or, in the widest, by over 2 eV, so levels may lie further from one edge or both than is given, and one just inside the true gap may be missed. The edges' error also passes into the formation energies of charged states, and of those with a shallow or localised carrier.", "The remaining notes are on the crystal's structure and ground state.", "The crystal lies 7 meV per atom above another structure of this formula, one from the Materials Project in space group P2_1/c."], "on_the_method": {"known_error": "This sort of defect wasn't checked systematically, but donors' levels deeper than 0.1 eV were 0.4 eV from measured ones on average, and anion vacancies' 0.6 eV; formation energies were 0.5 eV off for Schottky and Frenkel pairs, nearly all in halides, and a like calculation of neutral oxygen vacancies was 0.8 eV off."}}, "run_times": {"this_property": ["Our DFT code, r²SCAN single point (28 atoms, 24 k-points): 35 s on 4 vCPUs (Intel Xeon).", "Our DFT code, HSE06 single point (28 atoms, 16 k-points): 3.2 min on 16 vCPUs (Intel Xeon).", "Our DFT code, r²SCAN single point with band energies (28 atoms, 54 k-points, bands at 4 k-points): 11 s on 16 vCPUs (AMD EPYC).", "Our DFT code, r²SCAN DFPT Γ-point phonons, permittivity and Born charges with their ground state (28 atoms, 24 k-points, further k-points of its own for the field's response): 6.7 min on 16 vCPUs (Intel Xeon).", "pydefect, finite-size charge corrections, 14 runs: 2 to 3 s each on 4 vCPUs, summing to 30 s.", "Its runs, timed or not, include those on the perfect crystal, and any on an element, but not those behind its hull of competing phases."]}}